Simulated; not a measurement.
{"formula": "CoCr(PO4)2", "space_group": "P2_1/m", "property": "band gap", "method": {"name": "HSE06, without phonons or spin–orbit coupling", "program": "dft", "known_error": "In our tests on 44 magnetic insulators of 3d metals, HSE06 missed the measured gap, mostly an edge of absorption, by 0.7 eV on average, and was usually too wide."}, "notes": ["The least direct gap is taken within one spin.", "HSE06's band edges were sought on its k-mesh, at points where the ground state's bands lie at or near their edges, and where its own levels pointed to a narrower gap. So a place that symmetry doesn't fix is usually taken from those bands, and is only rough.", "Coordinates of k are in the reciprocal axes of the conventional cell.", "The remaining notes are on the crystal's structure and ground state.", "r²SCAN+U can choose the wrong magnetic order, or give one to a crystal that really has none."], "caution": "The crystal's structure or ground state is in some doubt; see the notes after the results.", "structure": {"cell": {"a": 4.75, "b": 5.713, "c": 9.666, "beta": 92}, "sites": [["Co", "2e", 0.0478, 0.25, 0.2317], ["Cr", "2e", 0.4454, 0.25, 0.7301], ["P", "2e", 0.6157, 0.25, 0.4118], ["P", "2e", 0.8881, 0.25, 0.9088], ["O", "2e", 0.1996, 0.25, 0.8849], ["O", "2e", 0.2976, 0.25, 0.3824], ["O", "2e", 0.6752, 0.25, 0.566], ["O", "2e", 0.8422, 0.25, 0.0647], ["O", "4f", 0.2406, 0.5392, 0.6617], ["O", "4f", 0.2736, 0.5427, 0.1637]], "relaxed_in": "r²SCAN+U (U = 2.3 eV on Co and 1 eV on Cr)", "starting_structure": "a calculated one from the Alexandria database"}, "values": {"band_gap_eV": 2.3, "gap_type": "indirect", "valence_top_at": "near k = (0, 0.26, 0.5)", "conduction_bottom_at": "zone-boundary point k = (0.5, 0, 0)", "least_direct_gap_eV": 2.38, "least_direct_gap_at": "near k = (0, 0.26, 0.5)", "sizes_of_the_largest_moments_within_atomic_spheres_μB": {"Co": 3.05, "Cr": 2.41, "O": 0.15}}, "ground_state": {"method": "r²SCAN+U", "program": "dft", "energy_above_hull_meV_per_atom": 36, "band_gap_eV": 0.89, "magnetic_order": "ferrimagnetic", "kind_of_order_is_decided_in_this_method": false}, "notes_on_the_results": {"notes": ["Both edges belong to the minority spin.", "The remaining notes are on the crystal's structure and ground state.", "The magnetic order is undecided, since the lowest states are too close to rank with confidence.", "The gap depends on the order: in r²SCAN+U and on the same k-points, another state, with opposed spins and no net moment, has a gap that is 0.14 eV wider."]}, "run_times": {"this_property": ["HSE06 single point with band energies (24 atoms, 30 k-points, bands at 8 k-points, spin-polarised): 47 s on 16 vCPUs (AMD EPYC)."]}}